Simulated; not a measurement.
{"title": "Selective deposition: a molecule's loss from a full layer of AcOH [acetic acid] on amorphous HfO₂ with 6.7 OH per nm², by H₂O [water]", "notation": "A star marks what is bound to the surface. Where an atom or a bond is called the face's, it may be the layer's.", "scope": "Only a few sorts of loss were searched, and “the by-product” is whatever leaves the layer. No other isomer of what leaves was searched.", "series": [{"series": "Selective deposition: a molecule's loss from a layer of AcOH [acetic acid] on each surface, by H₂O [water]", "what_changes": "the surface"}, {"series": "Selective deposition: a molecule's loss from a layer of each inhibitor on amorphous HfO₂ with 6.7 OH per nm², by H₂O [water]", "what_changes": "the inhibitor"}, {"series": "Selective deposition: a molecule's loss from a layer of AcOH [acetic acid] on amorphous HfO₂ with 6.7 OH per nm², by each co-reactant", "what_changes": "the co-reactant"}], "method": {"slab": "The slab was cut from a glass that the learned potential PET-MAD-S 1.6 quenched from the melt, and that r²SCAN+rVV10 relaxed to zero stress. Its lower part is held, and carries three split water molecules. That potential placed the water, and annealed the slab, and r²SCAN+rVV10 then chose among several forms. It carries a layer of C₂H₃O₂ from AcOH, held by O–Hf bonds, in place of some of the face's OH (AcOH + OH* → C₂H₃O₂* + H₂O), with 8 in the cell, or 6.7 per nm². Learned potentials proposed that packing, and it's full by our own criterion. For each sort of loss up to three molecules were tried, from the half that the potential finds better held (or the nearest pairs, for a disulfide), and the easiest is given. A weaker one may go sooner, and the last ones later. For this record DFT relaxed all but the 49 held atoms of the slab's 145 (Hf₂₈C₁₆H₃₀O₇₁), in a periodic cell of 11.05 by 10.82 Å at 92° (1.19 nm²) that is 32.5 Å high.", "dft": "Plane-wave PAW DFT, with a cutoff of 540 eV (around which the plane waves fade out), the Γ point alone, Gaussian smearing of 0.01 eV and a dipole correction. Each gas is one molecule in a box, at the same cutoff. Structures were converged on r²SCAN+rVV10's own forces, to 0.03 eV/Å unless a doubt says otherwise, by our optimiser, in which a learned potential only chooses the next point. Each energy is then a single point with a search for lower electronic states, magnetic ones included. The values in HSE06-D3(BJ), optB88-vdW, rev-vdW-DF2 and ωB97M-V are such single points on r²SCAN+rVV10's structures, and not those methods' own minima or saddles.", "search_for_poses": "The bound state is the lowest unreacted one that the searches for reactions met, so only places near the reacting sites were tried.", "search_for_reactions": "The sorts of reaction were chosen by rule, from the molecule's groups and the face's sites. Each was searched with the potential PET-MAD (PET-MAD-S 1.6, learned from r²SCAN without spin), with D3(BJ) added, from many docked starts at a few sites of each kind, by climbing from half-made bonds and by driving them. DFT followed the likeliest paths of the likeliest sorts, going by their tops and by how firmly their products are held. A product is its own path's unless its outcome says otherwise, and a lower one may lie at another site. A saddle has a negative curvature in DFT, and was followed down on both sides. No barrier was searched for between the gas, the bound state and a path's own start. A lower path, or another reaction altogether, may exist.", "warnings": "The optimiser's points go through the program's interface for dynamics, which can warn of a trajectory's energy whenever the search jumps to an unrelated structure. A real change of electronic state at a given structure shows against its single point, and is then listed as a doubt.", "states": "All of these are r²SCAN+rVV10's, unless a key names another method. An atom's number is its place in the cell, and a bonded neighbour is any atom within about 1.3 times the sum of the covalent radii, which at a saddle can be a mere contact. Energies count from the surface before the step, with any arriving gas far away. An imaginary wavenumber is from DFT's curvature along a direction that the optimiser's model gave, so its size is a lower limit. A slab's gap and edges are those of the whole thin slab at its k-points, surface states and underside included, so they aren't the material's own. Where a molecule has no bound empty level, its LUMO is a state of its box. The dipole is the whole cell's, and is positive where its positive end is on top. Positions are those of the molecule and the atoms that hold it, with the vacuum along +z."}, "known_errors": ["This method's transition states missed our check against measurements: r²SCAN+rVV10 put 18 of 19, mostly of small molecules on silicon and metals, lower against the gas than experiments do, and was off by 0.38 eV on average (76% of their mean size, or 3.7 decades in a rate at 250 °C), and rev-vdW-DF2 by 0.30 eV (59%). A second check judged r²SCAN+rVV10's mean errors by pass marks that we fixed beforehand. Its measurements are mostly of small molecules, and its desorptions mostly of weakly bound ones, near 200 K. The 55 free-energy barriers to desorption from metals were 22% off, mostly too high, which passes, but is no better than guessing one value for all (rev-vdW-DF2 was 30% off, mostly too low, and misses). Without Au and Ag r²SCAN+rVV10's error is 32%, which would miss. The 31 on bare oxides and graphite were 18% off, which passes (rev-vdW-DF2 was 29% off, and misses). The 20 prefactors of desorption were 1.5 decades off, mostly too high, which only just passes, but is no better than guessing one value for all. The 16 free-energy barriers to a first reaction on metals were 26% off, mostly too low, which misses (rev-vdW-DF2 was 26% off, mostly too low, and misses). The 14 free-energy barriers to a layer's decomposition on metals were 51% off, mostly too high, which misses, and is no better than guessing one value for all (rev-vdW-DF2 was 50% off, and misses). The worst was four times too high, in a perfect layer that left its fragments no free site, and 3 more layers gave no value. The 10 chances that a precursor reacts at a collision were 4.2 decades off, too high in 8, which misses, and is no better than guessing one value for all (rev-vdW-DF2 was 4.0 decades off, too high in 8, and misses). About half of those references are our estimates from the dose that saturates a face, whereas the calculation is for its best site. The 12 chances that H₂ or CH₄ reacts at a collision with a metal were 1.6 decades off, too high in 12, which passes (rev-vdW-DF2 was 1.0 decades off, too high in 10, and passes). The 43 full layers' densities were 27% off, which misses. On metals the outcome was right for 42 of 43 molecules that react on heating, and 18 of 27 that leave whole, which misses. Another 5 of its slowest cases hadn't ended. No rate was checked for a precursor of Mo, Ru or Hf, on a native oxide, or for any precursor on a layer.", "Outside the rates, energies are electronic ones, extrapolated to no smearing, with no zero-point, thermal or entropy terms and no spin–orbit coupling. They hold for this slab and coverage, and the slab's size wasn't varied for this case.", "The layer is one small, perfect patch, and its neighbours' rearranging adds noise to every energy. A molecule beside a gap, a step or an earlier loss may go much sooner. One that has made further bonds to the face or to its neighbours, which this layer leaves out, may go much later.", "These are calculated steps on ideal slabs, and no forecast of whether or where a film grows, even where the methods agree. A rule that we built on such steps called 22 of 50 published cases of selective deposition rightly (44%), where always saying “no selectivity” gets 25."], "doubts": ["This is one patch of 1.2 nm² of one glass, whose sites differ from each other and from other patches'.", "Some of these results are doubtful; see the notes after them."], "binding": {"value": {"quantity": "adsorption energy, which is negative where it binds. With its sign turned it's the barrier to desorption, if none lies in the way of adsorption", "eV": {"r²SCAN+rVV10": -0.64, "HSE06-D3(BJ)": -0.59, "optB88-vdW": -0.61, "rev-vdW-DF2": -0.56, "ωB97M-V": -0.6}, "agreement": "The slab's 5 methods with dispersion agree on the sign, and span 0.08 eV, or 12% of r²SCAN+rVV10's value."}, "held_by": "2 hydrogen bonds between its H and the face's O", "shortest_distances_Å": {"its H to the face's O": 1.93}, "states": {"the surface alone": {"bonded_neighbours_Å": {"O127": "C126 1.21", "O142": "C140 1.22"}, "bader_charges_e": {"O127": -1.23, "O142": -1.24}, "gap_eV": {"r²SCAN+rVV10": 3.9, "HSE06-D3(BJ)": 5.05}, "band_edges_from_the_vacuum_eV": {"r²SCAN+rVV10": {"highest_filled": -5.43, "lowest_empty": -1.52}, "HSE06-D3(BJ)": {"highest_filled": -6.11, "lowest_empty": -1.06}}, "dipole_e_Å": 0.72}, "the free molecule": {"bonded_neighbours_Å": {"O146": "H147 0.96, H148 0.96", "H147": "O146 0.96", "H148": "O146 0.96"}, "bader_charges_e": {"O146": -1.13, "H147": 0.57, "H148": 0.57}, "homo_lumo_gap_eV": {"r²SCAN+rVV10": 7.22, "HSE06-D3(BJ)": 7.97}}, "the bound molecule": {"bonded_neighbours_Å": {"O127": "C126 1.22", "O142": "C140 1.23", "O146": "H148 0.97, H147 0.97", "H147": "O146 0.97", "H148": "O146 0.97"}, "bader_charges_e": {"O127": -1.24, "O142": -1.25, "O146": -1.23, "H147": 0.6, "H148": 0.61, "sum over the atoms from the gas": -0.02}, "gap_eV": {"r²SCAN+rVV10": 3.91, "HSE06-D3(BJ)": 5.06}, "dipole_e_Å": 0.51}}, "vibrations": {"method": "r²SCAN+rVV10, harmonic, with imaginary wavenumbers written as negative", "moving_atoms": "H2O3", "zero_point_energy_less_the_reactants_eV": 0.11, "wavenumbers_per_cm": [3677, 3599, 1648, 1120, 1097, 680, 613, 527, 444, 433, 247, 233, 154, 131, 103]}, "positions_Å": "C126 12.51 6.61 18.37; O127 11.35 6.52 18.03; C140 5.71 5.76 19.66; O142 6.80 5.24 19.46; O146 9.64 5.32 20.01; H147 10.07 5.76 19.25; H148 8.69 5.35 19.84"}, "reactions": [{"sort": "the group's replacement by the co-reactant", "equation": "C₂H₃O₂* + H₂O → AcOH + OH*", "reacting_bonds": {"where_the_path's_search_began": "at a Hf atom bonded to seven O, for the third molecule that was tried", "bonds_to_form": ["H147–O120", "O146–Hf70"], "bonds_to_break": ["O146–H147"], "bonds_free_to_break_or_stay": ["O120–Hf70", "O121–Hf69"]}, "outcome": "Two saddles were found on the path. DFT relaxed another start at this site to a minimum with the by-product still adsorbed, and that gives the products on the surface. This path wasn't joined to it. The by-product was then taken away and the rest relaxed by DFT, with no saddle for its leaving searched for.", "doubts": ["Some of these results are doubtful; see the notes after them."], "values": [{"quantity": "barrier, from the bound molecule to the highest saddle", "eV": {"r²SCAN+rVV10": 1.17, "HSE06-D3(BJ)": 1.2, "optB88-vdW": 1.15, "rev-vdW-DF2": 1.16, "ωB97M-V": 1.16}, "agreement": "The slab's 5 methods with dispersion span 0.05 eV, or 4% of r²SCAN+rVV10's value."}, {"quantity": "energy of the highest saddle, from the reactants apart", "eV": {"r²SCAN+rVV10": 0.53, "HSE06-D3(BJ)": 0.61, "optB88-vdW": 0.54, "rev-vdW-DF2": 0.6, "ωB97M-V": 0.56}, "agreement": "The slab's 5 methods with dispersion agree on the sign, and span 0.08 eV, or 15% of r²SCAN+rVV10's value."}, {"quantity": "reaction energy with all the products on the surface, from the reactants apart", "eV": {"r²SCAN+rVV10": 0.12, "HSE06-D3(BJ)": 0.1, "optB88-vdW": 0.08, "rev-vdW-DF2": 0.08, "ωB97M-V": 0.21}, "agreement": "The slab's 5 methods with dispersion agree on the sign, and span 0.13 eV, or 108% of r²SCAN+rVV10's value."}, {"quantity": "reaction energy with the by-product in the gas, from the reactants apart", "eV": {"r²SCAN+rVV10": 0.88, "HSE06-D3(BJ)": 0.8, "optB88-vdW": 0.86, "rev-vdW-DF2": 0.72, "ωB97M-V": 0.97}, "agreement": "The slab's 5 methods with dispersion agree on the sign, and span 0.25 eV, or 28% of r²SCAN+rVV10's value."}, {"quantity": "desorption energy of the by-product, which includes the surface's relaxation afterwards, with no barrier searched for", "eV": {"r²SCAN+rVV10": 0.76, "HSE06-D3(BJ)": 0.7, "optB88-vdW": 0.78, "rev-vdW-DF2": 0.64, "ωB97M-V": 0.75}, "agreement": "The slab's 5 methods with dispersion agree on the sign, and span 0.14 eV, or 18% of r²SCAN+rVV10's value."}], "states": [{"state": "the path's start", "is": "a minimum", "energy_eV": -0.58, "lengths_Å": {"H147–O120": 3.28, "O146–Hf70": 5.32, "O146–H147": 0.97, "O120–Hf70": 2.18, "O121–Hf69": 2.23}}, {"state": "saddle 1", "is": "a saddle", "energy_eV": 0.53, "lengths_Å": {"H147–O120": 1.81, "O146–Hf70": 3.35, "O146–H147": 0.97, "O120–Hf70": 3.16, "O121–Hf69": 2.16}, "angles_deg": {"O146–H147–O120": 139, "Hf70–O120–H147": 78, "H147–O146–Hf70": 79, "O120–Hf70–O146": 47}, "imaginary_wavenumber_per_cm": 73, "bonded_neighbours_Å": {"Hf69": "8 O at 2.06 to 2.43", "Hf70": "O56 1.98, O77 2.01, O113 2.13, O67 2.14, O61 2.22, O135 2.23", "O120": "C119 1.25", "O121": "C119 1.26, Hf69 2.16", "O146": "H147 0.97, H148 0.98", "H147": "O146 0.97"}, "bader_charges_e": {"Hf69": 2.75, "Hf70": 2.74, "O120": -1.3, "O121": -1.27, "O146": -1.26, "H147": 0.6}, "gap_eV": {"r²SCAN+rVV10": 3.71, "HSE06-D3(BJ)": 4.88}, "dipole_e_Å": 0.45}, {"state": "intermediate 1", "is": "a minimum", "energy_eV": 0.1, "lengths_Å": {"H147–O120": 1.73, "O146–Hf70": 2.29, "O146–H147": 0.98, "O120–Hf70": 3.67, "O121–Hf69": 2.21}, "other_bonds_since_the_reactants": "Hf71–O120 formed"}, {"state": "saddle 2", "is": "a saddle", "energy_eV": 0.37, "lengths_Å": {"H147–O120": 1.06, "O146–Hf70": 2.04, "O146–H147": 1.38, "O120–Hf70": 4.25, "O121–Hf69": 3.08}, "angles_deg": {"O146–H147–O120": 169, "Hf70–O120–H147": 10, "H147–O146–Hf70": 139, "O120–Hf70–O146": 20}, "imaginary_wavenumber_per_cm": 32, "bonded_neighbours_Å": {"Hf69": "O77 2.05, O74 2.06, O57 2.15, O79 2.15, O40 2.19, O67 2.21, O54 2.36", "Hf70": "O146 2.04, O77 2.04, O56 2.12, O67 2.17, O61 2.22, O113 2.22, O135 2.30", "O120": "H147 1.06, C119 1.31", "O121": "C119 1.22", "O146": "H148 0.98, Hf70 2.04", "H147": "O120 1.06"}, "bader_charges_e": {"Hf69": 2.73, "Hf70": 2.77, "O120": -1.25, "O121": -1.25, "O146": -1.28, "H147": 0.65}, "gap_eV": {"r²SCAN+rVV10": 3.79, "HSE06-D3(BJ)": 4.97}, "dipole_e_Å": 0.56}, {"state": "the path's end", "is": "a minimum", "energy_eV": 0.25, "lengths_Å": {"H147–O120": 1.02, "O146–Hf70": 2.04, "O146–H147": 1.57, "O120–Hf70": 4.47, "O121–Hf69": 4.43}, "bonded_neighbours_Å": {"Hf69": "O77 2.05, O74 2.07, O57 2.13, O40 2.14, O79 2.14, O67 2.19, O54 2.34", "Hf70": "O77 2.04, O146 2.04, O56 2.14, O67 2.18, O113 2.20, O61 2.22, O135 2.29", "O120": "H147 1.02, C119 1.32", "O121": "C119 1.22", "O146": "H148 0.97, Hf70 2.04", "H147": "O120 1.02"}, "bader_charges_e": {"Hf69": 2.71, "Hf70": 2.76, "O120": -1.22, "O121": -1.25, "O146": -1.27, "H147": 0.65}, "gap_eV": {"r²SCAN+rVV10": 3.7, "HSE06-D3(BJ)": 4.87}, "dipole_e_Å": 0.59, "other_bonds_since_the_reactants": "Hf80–O127 formed"}, {"state": "the leaving gas", "is": "a molecule of C₂H₄O₂", "lengths_Å": {"H147–O120": 0.97}, "bonded_neighbours_Å": {"O120": "H147 0.97, C119 1.36", "O121": "C119 1.20", "H147": "O120 0.97"}, "bader_charges_e": {"O120": -1.15, "O121": -1.23, "H147": 0.59}, "homo_lumo_gap_eV": {"r²SCAN+rVV10": 6.05, "HSE06-D3(BJ)": 7.24}}, {"state": "the products together on the surface", "bonded_neighbours_Å": {"Hf69": "O77 2.04, O74 2.07, O57 2.12, O40 2.13, O79 2.15, O67 2.19, O54 2.36", "Hf70": "O146 1.99, O77 2.06, O56 2.17, O67 2.18, O113 2.21, O61 2.26, O135 2.28", "O120": "H147 1.00, C119 1.33", "O121": "C119 1.22", "O146": "H148 0.96, Hf70 1.99", "H147": "O120 1.00"}, "bader_charges_e": {"Hf69": 2.7, "Hf70": 2.76, "O120": -1.22, "O121": -1.26, "O146": -1.25, "H147": 0.65}, "gap_eV": {"r²SCAN+rVV10": 3.96, "HSE06-D3(BJ)": 5.13}, "dipole_e_Å": 0.29}, {"state": "the product without its by-product", "bonded_neighbours_Å": {"Hf69": "O77 2.04, O74 2.07, O57 2.13, O40 2.13, O79 2.15, O67 2.19, O54 2.36", "Hf70": "O146 1.96, O77 2.06, O56 2.18, O67 2.19, O113 2.21, O61 2.27, O135 2.30", "O146": "H148 0.98, Hf70 1.96"}, "bader_charges_e": {"Hf69": 2.7, "Hf70": 2.75, "O146": -1.28}, "gap_eV": {"r²SCAN+rVV10": 3.87, "HSE06-D3(BJ)": 5.04}, "dipole_e_Å": 0.31}], "positions_Å": {"saddle 1": "O56 6.77 6.82 13.46; O61 8.26 4.70 14.72; O67 7.96 8.69 14.84; Hf69 10.20 8.59 14.99; Hf70 7.42 6.67 15.32; O77 9.42 6.74 15.56; O113 5.78 7.72 16.19; C118 9.52 8.83 19.42; C119 9.09 8.79 17.97; O120 7.88 8.74 17.67; O121 10.03 8.79 17.13; H122 10.05 9.76 19.61; H123 10.20 8.00 19.59; H124 8.66 8.75 20.09; O135 6.27 5.18 16.50; O146 7.90 6.30 18.61; H147 7.57 7.21 18.58; H148 7.32 5.80 19.23", "the product without its by-product": "O40 9.39 8.09 12.76; O54 11.48 6.83 13.86; O56 6.75 6.81 13.46; O57 11.48 9.88 13.68; O61 8.28 4.67 14.80; O67 7.96 8.70 14.88; Hf69 10.14 8.58 14.70; Hf70 7.48 6.66 15.52; O74 9.62 10.48 15.32; O77 9.53 6.79 15.49; O79 11.99 8.62 15.81; O113 5.63 7.78 16.01; O135 6.16 5.00 16.41; O146 7.80 6.93 17.43; H148 7.31 6.74 18.25"}, "notes_on_the_results": {"doubts": ["Its top has no imaginary vibration among the atoms that were moved, so it's very flat, or needs more of the face to move.", "Another proposed path, which might be lower, came to nothing in DFT. The path has a hump, at which no saddle was found."]}}], "rates": {"about": "Rates are by transition-state theory, from each named method's energies on r²SCAN+rVV10's structures, with a value for each temperature. The spread is the range of the methods' logarithms. rev-vdW-DF2 and optB88-vdW are close kin, so their agreement shows little. Gases are ideal, with their translation, rigid rotation, symmetry number and spin. Calculated vibrations are r²SCAN+rVV10's harmonic ones, of the whole molecule and of the surface's light atoms that it engages. A small imaginary one counts as real, and any under 50 cm⁻¹ is raised to that. Every site is taken to cover 0.2 nm², to match the calculated one, to ignore its neighbours and to trap each molecule that strikes it while it's empty. Desorption follows from that by detailed balance. “At once” marks a constant over kT/h, about 10¹³ s⁻¹, where this theory fails and no spread is given. A reaction's rate is how fast an unreacted site is converted for good, if that were its only reaction. A layer's group that leaves as a molecule counts as lost only once it's in the gas. The rate includes the wait for a molecule, so it can't exceed the collisions, and methods that all reach that limit may still differ on the barrier. Tunnelling, other conformers and a weakly bound molecule's free gliding are left out, so the spread isn't the whole error. These are single steps on an ideal face, and not rates of growth. Where a top has no imaginary vibration, its softest one is taken as the reaction's.", "celsius": [150, 250, 350, 450], "gas_pressure_Pa": 10, "log10_collisions_with_a_site_per_second": [4.8, 4.7, 4.7, 4.7], "the_whole_molecule": {"vibrations": "calculated", "entropy_of_adsorption_J_per_mol_K_at_250_C_and_1_bar": -142, "desorption": {"log10_prefactor_per_second_at_250_C": 15.9, "arrhenius_activation_energy_eV_at_250_C": {"r²SCAN+rVV10": 0.52, "rev-vdW-DF2": 0.45, "optB88-vdW": 0.5, "HSE06-D3(BJ)": 0.47, "ωB97M-V": 0.48}, "log10_rate_constant_per_second": {"r²SCAN+rVV10": [9.7, 10.9, 11.7, 12.2], "rev-vdW-DF2": [10.6, 11.6, 12.3, 12.8], "optB88-vdW": [10.0, 11.1, 11.9, 12.4], "HSE06-D3(BJ)": [10.3, 11.4, 12.1, 12.6], "ωB97M-V": [10.2, 11.3, 12.0, 12.5], "spread": [0.9, 0.7, 0.6, 0.6]}}, "log10_share_of_sites_taken_if_it_did_not_react": {"r²SCAN+rVV10": [-4.9, -6.1, -7.0, -7.6], "rev-vdW-DF2": [-5.8, -6.9, -7.6, -8.1], "optB88-vdW": [-5.2, -6.4, -7.2, -7.7], "HSE06-D3(BJ)": [-5.5, -6.6, -7.4, -7.9], "ωB97M-V": [-5.4, -6.6, -7.3, -7.9], "spread": [0.9, 0.8, 0.6, 0.5]}}, "reactions": [{"equation": "C₂H₃O₂* + H₂O → AcOH + OH*", "vibrations": "calculated", "over_its_transition_state_from_the_bound_molecule": {"log10_prefactor_per_second_at_250_C": 12.2, "arrhenius_activation_energy_eV_at_250_C": {"r²SCAN+rVV10": 1.17, "rev-vdW-DF2": 1.16, "optB88-vdW": 1.15, "HSE06-D3(BJ)": 1.19, "ωB97M-V": 1.15}, "log10_rate_constant_per_second": {"r²SCAN+rVV10": [-1.7, 0.9, 2.7, 4.0], "rev-vdW-DF2": [-1.7, 1.0, 2.8, 4.1], "optB88-vdW": [-1.5, 1.1, 2.9, 4.1], "HSE06-D3(BJ)": [-2.0, 0.7, 2.5, 3.8], "ωB97M-V": [-1.6, 1.0, 2.8, 4.1], "spread": [0.5, 0.4, 0.4, 0.3]}}, "log10_reverse_rate_constant_per_second": {"r²SCAN+rVV10": [6.1, 7.1, 7.8, 8.3], "rev-vdW-DF2": [4.8, 6.1, 6.9, 7.5], "optB88-vdW": [5.6, 6.7, 7.5, 8.0], "HSE06-D3(BJ)": [5.0, 6.2, 7.0, 7.6], "ωB97M-V": [6.9, 7.7, 8.3, 8.7], "spread": [2.1, 1.6, 1.4, 1.2]}, "desorption_of_its_by_product": {"log10_prefactor_per_second_at_250_C": 16.8, "arrhenius_activation_energy_eV_at_250_C": {"r²SCAN+rVV10": 0.67, "rev-vdW-DF2": 0.55, "optB88-vdW": 0.69, "HSE06-D3(BJ)": 0.61, "ωB97M-V": 0.66}, "log10_rate_constant_per_second": {"r²SCAN+rVV10": [8.8, 10.4, 11.4, 12.1], "rev-vdW-DF2": [10.3, 11.5, 12.4, 12.9], "optB88-vdW": [8.6, 10.2, 11.2, 12.0], "HSE06-D3(BJ)": [9.6, 11.0, 11.9, 12.5], "ωB97M-V": [8.9, 10.4, 11.4, 12.1], "spread": [1.7, 1.3, 1.2, 0.9]}}, "log10_chance_that_a_colliding_molecule_reacts_before_it_leaves": {"r²SCAN+rVV10": [-11.4, -9.9, -8.9, -8.2], "rev-vdW-DF2": [-12.2, -10.6, -9.5, -8.7], "optB88-vdW": [-11.5, -10.0, -9.0, -8.3], "HSE06-D3(BJ)": [-12.3, -10.7, -9.6, -8.7], "ωB97M-V": [-11.8, -10.3, -9.2, -8.4], "spread": [0.9, 0.8, 0.7, 0.5]}, "log10_rate_per_site_per_second": {"r²SCAN+rVV10": [-6.6, -5.2, -4.2, -3.5], "rev-vdW-DF2": [-7.4, -5.9, -4.8, -4.0], "optB88-vdW": [-6.7, -5.3, -4.3, -3.6], "HSE06-D3(BJ)": [-7.5, -6.0, -4.9, -4.1], "ωB97M-V": [-7.0, -5.5, -4.5, -3.8], "spread": [0.9, 0.8, 0.7, 0.6]}}]}, "notes_on_the_results": {"doubts": ["The layer is crowded, in that its weakest molecule gains 0.8 eV less than a lone one in r²SCAN+rVV10. Any one molecule's loss can relieve that, so a fast loss may only thin the layer."]}, "run_times": ["r²SCAN+rVV10 relaxation, with the learned potential PET-MAD choosing the steps, 7 runs (140 to 148 atoms): 75 to 153 s each on 16 vCPUs (AMD EPYC, Intel Xeon).", "r²SCAN+rVV10 single point, with a search for lower electronic states, 12 runs (140 to 148 atoms): 115 to 217 s each on 16 vCPUs (AMD EPYC, Intel Xeon).", "r²SCAN+rVV10 relaxation of a molecule in the DFT code, with the learned potential PET-MAD choosing the steps, 2 runs (3 to 8 atoms): 14 to 93 s each on 8 vCPUs (AMD EPYC, Intel Xeon).", "r²SCAN+rVV10 single point of a molecule in the DFT code, with a search for lower electronic states, 2 runs (3 to 8 atoms): 15 to 84 s each on 8 vCPUs (AMD EPYC, Intel Xeon).", "search for the step's paths with the learned potential PET-MAD and D3(BJ) (148 atoms): 10,067 s on 32 vCPUs (AMD EPYC).", "r²SCAN+rVV10 search for saddles and their ends in the DFT code, with the learned potential PET-MAD choosing the steps (148 atoms): 13,856 s on 16 vCPUs (Intel Xeon).", "anneals by molecular dynamics, and relaxations with a learned potential, and not DFT (140 atoms): 61 s on one shared H100.", "rev-vdW-DF2 single point of a molecule in the DFT code, with a search for lower electronic states, 2 runs (3 to 8 atoms): 9 to 27 s each on 8 vCPUs (AMD EPYC).", "optB88-vdW single point of a molecule in the DFT code, with a search for lower electronic states, 2 runs (3 to 8 atoms): 16 to 26 s each on 8 vCPUs (AMD EPYC).", "HSE06-D3(BJ) single point of a molecule in the DFT code, with a search for lower electronic states, 2 runs (3 to 8 atoms): 10 to 87 s each on 8 vCPUs (AMD EPYC, Intel Xeon).", "ωB97M-V single point of a molecule in the DFT code, with a search for lower electronic states, 2 runs (3 to 8 atoms): 44 to 98 s each on 8 vCPUs (AMD EPYC).", "rev-vdW-DF2 single point, with a search for lower electronic states, 3 runs (140 to 148 atoms): 55 to 106 s each on 16 vCPUs (AMD EPYC).", "optB88-vdW single point, with a search for lower electronic states, 3 runs (140 to 148 atoms): 63 to 100 s each on 16 vCPUs (AMD EPYC, Intel Xeon).", "HSE06-D3(BJ) single point, with a search for lower electronic states (145 atoms): 19 s on one H200.", "ωB97M-V single point, with a search for lower electronic states (145 atoms): 51 s on one H200.", "rev-vdW-DF2 single points on 5 structures in the DFT code, with a search for lower electronic states (148 atoms): 383 s on 16 vCPUs (AMD EPYC).", "optB88-vdW single points on 5 structures in the DFT code, with a search for lower electronic states (148 atoms): 526 s on 16 vCPUs (AMD EPYC).", "HSE06-D3(BJ) single points on 5 structures in the DFT code, with a search for lower electronic states (148 atoms): 133 s on one H200.", "ωB97M-V single points on 5 structures in the DFT code, with a search for lower electronic states (148 atoms): 251 s on one H200.", "r²SCAN+rVV10 force constants by finite differences in the DFT code, 9 runs (140 to 148 atoms): 252 to 1,407 s each on 16 vCPUs (AMD EPYC, Intel Xeon).", "r²SCAN+rVV10 force constants by finite differences in the DFT code, 2 runs (3 to 8 atoms): 57 to 285 s each on 8 vCPUs (AMD EPYC).", "HSE06-D3(BJ) single point, with a search for lower electronic states, 2 runs (140 to 148 atoms): 452 to 532 s each on 16 vCPUs (AMD EPYC).", "ωB97M-V single point, with a search for lower electronic states, 2 runs (140 to 148 atoms): 1,778 to 2,789 s each on 16 vCPUs (AMD EPYC, Intel Xeon)."]}